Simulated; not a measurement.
{"formula": "La2RhCu", "space_group": "Amm2", "property": "orbital make-up of the electronic states", "method": {"name": "r²SCAN, with Löwdin's projections of the states", "program": "our DFT code", "known_error": "In our tests on 61 crystals, our DFT code and VASP agreed within 0.05 eV on a centre and 1 point on a share nine times in ten, but another choice of orbitals often changes a share by 10 to 60% of itself, and typically moves a centre by 0.1 eV, or by 0.3 for an early metal's d and 0.7 for a metal's p."}, "notes": ["Our DFT code projects the states on free atoms' orbitals, made orthogonal by Löwdin's method, and our own script averages over energy, so counts and shares are approximate.", "A shell's centre is the mean energy of the middle 80% of its filled states, over all its element's atoms, and its marks are the means around their 10% and 90% points. Its count includes its share of the bonds, so a formally empty shell has one too.", "Energies are from the Fermi level, and states are counted down to −12 eV, or −17 for La 5d. A shell may have gaps between its marks, so its centre is a mean and needn't be a level. Weight in a distant band can pull a mark far out, and the centre too.", "Densities of states are of both spins, and are converged to about 5%, except beside narrow peaks and in dips. Those at the Fermi level are averaged over about 0.1 eV, so beside a steep edge they take in its tail.", "The rest of the states lies in shells that aren't named, such as most elements' outer s, or in no orbital, as between the atoms. Most metals' empty p shells aren't projected on, so their neighbours' counts and shares take in part of that weight.", "The d shell of La is wide enough to take in part of the neighbours' states, so its weight in the filled states and at the Fermi level can be too high.", "The f shell of La is empty in the free atom, so its count is mixed in from other states, and its weight in the filled states and at the Fermi level depends much on the projection."], "values": {"filled_shells": {"La 5d": {"electrons_per_atom": 2.2, "centre_eV": -2.06, "lower_mark_eV": -3.9, "upper_mark_eV": -0.3}, "La 4f": {"electrons_per_atom": 0.2, "centre_eV": -1.86, "lower_mark_eV": -3.5, "upper_mark_eV": -0.2}, "Rh 4d": {"electrons_per_atom": 8.4, "centre_eV": -2.33, "lower_mark_eV": -3.5, "upper_mark_eV": -1.5}, "Cu 3d": {"electrons_per_atom": 9.7, "centre_eV": -3.36, "lower_mark_eV": -3.7, "upper_mark_eV": -2.5}}, "states_at_the_fermi_level_per_eV_per_atom": 0.69, "mean_states_per_eV_per_atom_in_ranges_from_the_fermi_level": {"−1.5 to 0 eV": 0.56, "−0.3 to 0 eV": 0.7, "0 to 0.3 eV": 0.8, "0 to 1.5 eV": 1.04}, "shares_at_the_fermi_level_percent": {"La 5d": 61, "Rh 4d": 8, "La 4f": 6, "Cu 3d": 2, "the rest": 23}, "states_at_the_fermi_level_per_eV_per_atom_of_its_element": {"La 5d": 0.84, "La 4f": 0.08, "Rh 4d": 0.22, "Cu 3d": 0.059}}, "structure": {"cell": {"a": 4.538, "b": 4.046, "c": 10.546}, "sites": [["La", "2a", 0, 0, 0], ["La", "2b", 0.5, 0, 0.2775], ["Rh", "2a", 0, 0, 0.7297], ["Cu", "2b", 0.5, 0, 0.57]], "relaxed_in": "r²SCAN", "starting_structure": "a calculated one from the Open Quantum Materials Database"}, "ground_state": {"method": "r²SCAN", "program": "our DFT code", "energy_above_hull_meV_per_atom": 33, "magnetic_order": "none"}, "notes_on_the_results": {"notes": ["Within 1.5 eV of the Fermi level the density of states, per eV and atom and averaged over about 0.1 eV, is highest (1.58) at the upper end of that range. Within 1.5 eV of the Fermi level it is lowest (0.22) at −0.90 eV.", "The remaining notes are on the crystal's structure and ground state.", "Another structure of this formula, one from Alexandria in space group P2_1/m, lies 17 meV per atom below the crystal."]}, "run_times": {"this_property": ["Our DFT code, r²SCAN single point with density of states (4 atoms, 800 k-points, 4,335-point k-mesh for the density of states): 32 s on 16 vCPUs (Intel Xeon)."]}}